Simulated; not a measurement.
{"formula": "Sr3PtSb2", "space_group": "Pnma", "property": "electric field gradients and quadrupole couplings", "method": {"name": "r²SCAN+rVV10", "program": "dft", "known_error": "In our tests on 74 crystals, 83 quadrupole couplings of various elements lay typically 10% from the measured ones, and within 25% four times in five, though small ones can be far off."}, "notes": ["The gradients are for atoms at rest. Vzz is the tensor's principal value of largest size. A coupling is the size of eQVzz/h, for the isotope's tabulated quadrupole moment Q (Stone, IAEA, INDC(NDS)-0833, 2021). A site's number counts its element's sites in the structure's order.", "Spin–orbit coupling is left out, which can move the gradients at and beside Pt and Sb. In our tests it moved some heavy elements' by next to nothing, and Bi's in Bi₂Se₃ by over half.", "The remaining notes are on the crystal's structure and ground state.", "The ground state's band edges weren't searched for again with spin–orbit coupling, so its gap with that may be too wide. The ground state's two gaps alone don't show whether spin–orbit coupling has inverted the bands.", "Without spin–orbit coupling, a narrow gap in r²SCAN+rVV10 of a compound of Sb, Te, Hg or Tl can be too wide as well as too narrow."], "caution": "Some of these results are doubtful; see the notes after them.", "structure": {"cell": {"a": 12.806, "b": 4.7, "c": 12.503}, "sites": [["Sr", "4c", 0.0559, 0.25, 0.1227], ["Sr", "4c", 0.2248, 0.25, 0.8003], ["Sr", "4c", 0.3843, 0.25, 0.0496], ["Pt", "4c", 0.1226, 0.25, 0.3645], ["Sb", "4c", 0.301, 0.25, 0.4931], ["Sb", "4c", 0.4838, 0.25, 0.8077]], "relaxed_in": "r²SCAN+rVV10", "starting_structure": "a calculated one from the Alexandria database"}, "values": {"sites": {"Sr1": {"Vzz_1e21_V_per_m2": 3.39, "asymmetry": 0.84, "isotope": "87Sr", "quadrupole_coupling_size_MHz": 25.0, "highest_NQR_line_MHz": 3.92}, "Sr2": {"Vzz_1e21_V_per_m2": -5.96, "asymmetry": 0.49, "isotope": "87Sr", "quadrupole_coupling_size_MHz": 44.0, "highest_NQR_line_MHz": 7.18}, "Sr3": {"Vzz_1e21_V_per_m2": 5.83, "asymmetry": 0.11, "isotope": "87Sr", "quadrupole_coupling_size_MHz": 43.0, "highest_NQR_line_MHz": 7.16}, "Pt": {"Vzz_1e21_V_per_m2": null}, "Sb1": {"Vzz_1e21_V_per_m2": -15.1, "asymmetry": 0.87, "Vzz_axis": "along b", "isotope": "121Sb", "quadrupole_coupling_size_MHz": 198, "highest_NQR_line_MHz": 53.6}, "Sb2": {"Vzz_1e21_V_per_m2": 15.2, "asymmetry": 0.87, "Vzz_axis": "along b", "isotope": "121Sb", "quadrupole_coupling_size_MHz": 199, "highest_NQR_line_MHz": 53.8}}}, "ground_state": {"method": "r²SCAN+rVV10", "program": "dft", "energy_above_hull_meV_per_atom": 14, "magnetic_order": "none"}, "notes_on_the_results": {"notes": ["In 10²¹ V/m², Vzz comes out as +50.4 (asymmetry 0.12) at Pt. That isn't given as a value, since this run lacks the harder PAW data that we use for that element.", "By Löwdin's projections, Sb1's p orbital along the axis of Vzz holds 1.38 electrons, and the two across it 1.27 each on average; Sb2's p orbital along the axis of Vzz holds 1.19 electrons, and the two across it 1.33 each on average. These counts move charge from anions to cations, so they compare only between sites with like neighbours, and to about 0.03 electron. In our tests an imbalance of under 0.2 electron followed the gradient poorly.", "Where the asymmetry is near 1, Vzz's sign and axis say little."]}, "run_times": {"this_property": ["r²SCAN+rVV10 single point with electric field gradients, 2 runs (24 atoms): 49 s (126 k-points) and 2.6 min (264 k-points) on 16 vCPUs (Intel Xeon).", "r²SCAN+rVV10 single point (24 atoms, 126 k-points): 67 s on 16 vCPUs (Intel Xeon).", "Together these used 72 vCPU-minutes."]}}